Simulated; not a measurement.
{"formula": "Cu13TiSb3S16", "space_group": "P-43n", "property": "orbital make-up of the electronic states", "method": {"name": "r²SCAN, with Löwdin's projections of the states", "program": "our DFT code", "known_error": "In our tests on 61 crystals, our DFT code and VASP agreed within 0.05 eV on a centre and 1 point on a share nine times in ten, but another choice of orbitals often changes a share by 10 to 60% of itself, and typically moves a centre by 0.1 eV, or by 0.3 for an early metal's d and 0.7 for a metal's p."}, "notes": ["Our DFT code projects the states on free atoms' orbitals, made orthogonal by Löwdin's method, and our own script averages over energy, so counts and shares are approximate.", "A shell's centre is the mean energy of the middle 80% of its filled states, over all its element's atoms, and its marks are the means around their 10% and 90% points. Its count includes its share of the bonds, so a formally empty shell has one too.", "Energies are from the valence-band top, and states are counted down to −12 eV, or −17 for Ti 3d, Sb 5s, Sb 5p and S 3p. A shell may have gaps between its marks, so its centre is a mean and needn't be a level. Weight in a distant band can pull a mark far out, and the centre too.", "The shares of the highest filled and the lowest empty state are means over any states that are degenerate with them. Those within 0.3 eV can differ, since a flatter band nearby can outweigh that state.", "The rest of the states lies in shells that aren't named, such as most elements' outer s, or in no orbital, as between the atoms. Most metals' empty p shells aren't projected on, so their neighbours' counts and shares take in part of that weight.", "These states are calculated without spin–orbit coupling, which would split Sb 5p.", "The remaining notes are on the crystal's structure and ground state.", "r²SCAN puts Cu's and Ag's filled d levels too high, so such a compound's gap is typically 0.6 to 1.1 eV too narrow, and can close."], "caution": "The crystal's structure or ground state is in some doubt; see the notes after the results.", "structure": {"cell": {"a": 10.743}, "sites": [["Cu", "6c", 0.25, 0.5, 0], ["Cu", "8e", 0.2503, 0.2503, 0.2503], ["Cu", "12f", 0.2546, 0, 0], ["Ti", "2a", 0, 0, 0], ["Sb", "6d", 0.25, 0, 0.5], ["S", "8e", 0.1229, 0.1229, 0.1229], ["S", "24i", 0.1207, 0.1324, 0.6299]], "relaxed_in": "r²SCAN", "starting_structure": "a calculated one from the Open Quantum Materials Database"}, "values": {"filled_shells": {"Cu 3d": {"electrons_per_atom": 9.7, "centre_eV": -2.21, "lower_mark_eV": -4.2, "upper_mark_eV": -1.0}, "Ti 3d": {"electrons_per_atom": 3.0, "centre_eV": -3.08, "lower_mark_eV": -7.7, "upper_mark_eV": -0.7}, "Sb 5s": {"electrons_per_atom": 1.5, "centre_eV": -10.97, "lower_mark_eV": -15.4, "upper_mark_eV": -4.8}, "Sb 5p": {"electrons_per_atom": 2.5, "centre_eV": null, "lower_mark_eV": null, "upper_mark_eV": -1.8}, "S 3p": {"electrons_per_atom": 4.8, "centre_eV": -4.32, "lower_mark_eV": -6.2, "upper_mark_eV": -1.0}}, "shares_within_0.3_eV_of_the_valence_band_top_percent": {"Cu 3d": 49, "S 3p": 42, "Ti 3d": 4, "Sb 5p": 1, "the rest": 4}, "shares_within_0.3_eV_of_the_conduction_band_bottom_percent": {"S 3p": 49, "Cu 3d": 15, "Sb 5s": 15, "Ti 3d": 2, "the rest": 19}, "shares_of_the_highest_filled_state_percent": {"Cu 3d": 47, "S 3p": 43, "Ti 3d": 7, "Sb 5p": 1, "the rest": 4}, "shares_of_the_lowest_empty_state_percent": {"S 3p": 43, "Sb 5s": 18, "Cu 3d": 7, "the rest": 32}}, "ground_state": {"method": "r²SCAN", "program": "our DFT code", "energy_above_hull_meV_per_atom": 8, "magnetic_order": "none"}, "notes_on_the_results": {"notes": ["Part of Sb 5p lies far down, among the s bands, which pull its lower mark down to −14.2 eV, and can pull its centre too, which comes out at −6.53 eV, so neither is given as a value.", "The remaining notes are on the crystal's structure and ground state.", "The ground state's band edges weren't searched for again with spin–orbit coupling, so its gap with that may be too wide."]}, "run_times": {"this_property": ["Our DFT code, r²SCAN single point with density of states (66 atoms, 3×3×3 k-mesh, 6×6×6 k-mesh for the density of states): 7.6 min on 16 vCPUs (Intel Xeon)."]}}